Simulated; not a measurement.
{"formula": "AgRuO3", "space_group": "R-3c", "property": "a calculation that gave no result", "of": {"calculation": "magnetocrystalline anisotropy", "settings": {"functional": "r2SCAN", "self-consistent": false}}, "method": {"name": "magnetocrystalline anisotropy, for the crystal as relaxed in r²SCAN", "program": "dft"}, "notes": ["The remaining notes are on the crystal's structure and ground state.", "r²SCAN can choose the wrong magnetic order, or give one to a crystal that really has none."], "caution": "The crystal's structure or ground state is in some doubt; see the notes after the results.", "structure": {"cell": {"a": 5.23, "c": 32.234}, "sites": [["Ag", "12c", 0, 0, 0.0694], ["Ru", "12c", 0, 0, 0.1687], ["O", "36f", 0.006, 0.3833, 0.0331]], "relaxed_in": "r²SCAN", "starting_structure": "a calculated one from the Open Quantum Materials Database"}, "ground_state": {"method": "r²SCAN", "program": "dft", "energy_above_hull_meV_per_atom": 0, "magnetic_order": "antiferromagnetic"}, "notes_on_the_results": {"notes": ["The anisotropy is not settled, since the spins' response to spin–orbit coupling comes out unstable. An unstable response may be the method's fault, or the calculated collinear order may be no minimum.", "The remaining notes are on the crystal's structure and ground state.", "Without a U, the gap in r²SCAN of a compound with moments on an open d shell can be several times too narrow.", "The ground state leaves out spin–orbit coupling, which is strong on Ru, and can change or remove the moments, and with them the order and any gap."]}, "run_times": {"this_calculation": ["r²SCAN single point with force-theorem magnetic anisotropy, stopped by an error, 3 runs (20 atoms, 50 k-points, spin-polarised): 38 to 66 s each on 16 vCPUs (AMD EPYC), summing to 2.4 min."]}}